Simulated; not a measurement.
{"formula": "SrRhGeH", "space_group": "P4/nmm", "property": "relaxed structure and formation energy", "method": {"name": "r²SCAN", "program": "dft", "known_error": "On compounds other than oxides and halides in our tests, it missed measured formation enthalpies by 0.06 eV per atom and volumes by 1.6% on average. Its competing phases and elements may have used any of our builds. Put on one zero, their energies agreed within 0.13 meV per atom in nine of ten, but about one magnetic run in fifty ended in another state."}, "notes": ["A learned potential took the relaxation's first steps, and DFT finished it. No distortion of lower symmetry was looked for, except any that an order of spins or orbitals brings, so the crystal may be unstable against one.", "The hull is built from a list of measured and predicted phases of these elements, in the same method. Most of those were relaxed by a learned potential and then loosely by DFT, which in a few left the potential's cell as it was.", "In our tests the cohesive energies of 22 transition metals missed by 0.4 eV per atom on average, and a compound carries its elements' errors in proportion.", "The states at the Fermi level are averaged over about 0.1 eV.", "The formation energy leaves out zero-point energy, which matters with so much hydrogen.", "The formation energy is relative to fcc Sr (ferromagnetic in r²SCAN, unlike the real metal; the moments lower that metal by about 8 meV per Sr atom), fcc Rh, diamond Ge and H₂ molecules.", "Our list of phases has no other structure of this formula, so none was compared."], "values": {"formation_energy_eV_per_atom": -0.775, "energy_above_hull_meV_per_atom": 4, "cohesive_energy_eV_per_atom": 4.14, "band_gap_eV": 0.0, "states_at_fermi_level_per_eV_per_atom": 0.19, "unenhanced_sommerfeld_coefficient_mJ_per_K2_per_mol_of_atoms": 0.45, "density_g_per_cm3": 5.98, "volume_Å3_per_atom": 18.32, "magnetic_order": "none", "dimensions_of_bonding": 3, "is_polar": false, "nearest_neighbours_Å": {"Rh–Ge": 2.44, "Sr–H": 2.46}, "neighbours": {"Sr": "4 H at 2.46 Å, 4 Ge at 3.36 Å and 4 Rh at 3.61 Å", "Rh": "4 Ge at 2.44 Å, 4 Rh at 2.92 Å and 4 Sr at 3.61 Å", "Ge": "4 Rh at 2.44 Å and 4 Sr at 3.36 Å", "H": "4 Sr at 2.46 Å [HSr₄ tetrahedron, angles 107 to 114°]"}, "shortest_distances_of_other_pairs_Å": {"Ge–Ge": 3.9, "Sr–Sr": 3.96}, "lowest_mixture_of_other_formulas": [{"formula": "SrRh2Ge2", "space_group": "I4/mmm", "share_of_atoms": 0.625, "formation_energy_eV_per_atom": -0.85, "structure_is_from": "the Materials Project"}, {"formula": "SrH2", "space_group": "Pnma", "share_of_atoms": 0.375, "formation_energy_eV_per_atom": -0.661, "structure_is_from": "the Materials Project"}], "energy_above_that_mixture_meV_per_atom": 4}, "structure": {"origin_choice": 2, "cell": {"a": 4.131, "c": 8.591}, "sites": [["Sr", "2c", 0.25, 0.25, 0.3447], ["Rh", "2a", 0.75, 0.25, 0], ["Ge", "2c", 0.25, 0.25, 0.8498], ["H", "2b", 0.75, 0.25, 0.5]], "relaxed_in": "r²SCAN", "before_relaxation": {"source": "a calculated one from the Alexandria database", "space_group": "P4/nmm", "origin_choice": 2, "cell": {"a": 4.169, "c": 8.462}, "sites": [["Sr", "2c", 0.25, 0.25, 0.3464], ["Rh", "2a", 0.75, 0.25, 0], ["Ge", "2c", 0.25, 0.25, 0.8447], ["H", "2b", 0.75, 0.25, 0.5]]}}, "notes_on_the_results": {"notes": ["Through its 4 H, Sr shares edges with 4 Sr, and corners with 4 Sr (Sr–H–Sr 114°). That count leaves out Rh and Ge.", "No moments survive from a start with parallel spins.", "Its electrons could fill whole bands, but these overlap the next by at least 0.95 eV."]}, "run_times": {"relaxation_and_ground_state": ["The learned potential PET-MAD, first guess at the structure, which DFT may not use (8 atoms): 10 s on 4 vCPUs (Intel Xeon).", "r²SCAN single point, 4 runs (8 atoms): from 6 s (216 k-points, light settings) to 13 s (576 k-points) on 4 vCPUs (Intel Xeon), summing to 36 s.", "r²SCAN relaxation (8 atoms, 294 k-points, 6 steps): 17 s on 4 vCPUs (Intel Xeon).", "r²SCAN single point with band energies (8 atoms, 294 k-points, bands at 160 k-points): 10 s on 4 vCPUs (Intel Xeon).", "Together these used 4.9 vCPU-minutes."]}}